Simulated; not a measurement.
{"formula": "Fr2PuI6", "space_group": "Fm-3m", "property": "a calculation that gave no result", "of": {"calculation": "a fit to the energies of spin orders", "settings": {"transition": "Néel"}}, "method": {"name": "a fit to the energies of spin orders, for the crystal as relaxed in r²SCAN+U (U = 1 eV on Pu)", "program": "The DFT code for the ground state"}, "notes": ["The remaining notes are on the crystal's structure and ground state.", "Nearly all the compounds of Fr from which the hull is built are copies of like elements' compounds, so a missing competing phase is likelier than usual.", "An order of f orbitals can distort a crystal far more here than it really does.", "r²SCAN+U can choose the wrong magnetic order, or give one to a crystal that really has none."], "caution": "The crystal's structure or ground state is in some doubt; see the notes after the results.", "structure": {"cell": {"a": 12.089}, "sites": [["Fr", "8c", 0.25, 0.25, 0.25], ["Pu", "4a", 0, 0, 0], ["I", "24e", 0.2484, 0, 0]], "relaxed_in": "r²SCAN+U (U = 1 eV on Pu)", "starting_structure": "a guess, made by putting other elements into another crystal's structure, with its cell estimated from like compounds, by learned potentials and a fit to DFT's volumes"}, "ground_state": {"method": "r²SCAN+U", "program": "dft", "energy_above_hull_meV_per_atom": 0, "magnetic_order": "antiferromagnetic"}, "notes_on_the_results": {"notes": ["The script that sets up and analyses its runs stopped with an error, which tells nothing about the crystal or the program.", "The remaining notes are on the crystal's structure and ground state.", "The ground state's moments on plutonium are the spins alone, without the orbital moments that spin–orbit coupling brings. The real moments on plutonium, and their order, may be quite different, or they may vanish.", "An order of the f orbitals strains the crystal by up to 1.3% and shifts atoms by up to 0.02 Å, which is averaged out in the structure that is given.", "The ground state's band edges weren't searched for again with spin–orbit coupling, so its gap with that may be too wide."]}, "run_times": {"this_calculation": ["r²SCAN+U single point, 8 runs (spin-polarised): from 1.8 min (18 atoms, 25 k-points) to 14 min (36 atoms, 12 k-points) on 16 vCPUs (Intel Xeon), summing to 49 min.", "UppASD, classical Heisenberg Monte Carlo temperature scan with the model's ground state, unfinished (2 spins and 12 couplings per cell, supercells of some thousands of spins): 45 s on 16 vCPUs (AMD EPYC).", "Together these used 13 vCPU-hours."]}}